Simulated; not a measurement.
{"formula": "K2TaH7", "space_group": "C2/c", "property": "refractive index and optical absorption", "method": {"name": "r²SCAN by independent particles, moved to HSE06's gap, without excitons, local fields, phonons or spin–orbit coupling", "program": "dft", "known_error": "In our tests on 54 crystals with direct gaps over 1.2 eV, it missed the refractive index measured below the gap by 3% on average, while Abbe numbers were about a quarter too high, and absorption near the edge was often only half the measured."}, "notes": ["The onsets share the error of HSE06's gap. In our tests on 150 semiconductors to which it gave 1 to 4 eV, HSE06 missed the measured gap by 0.3 eV on average, and was up to about 1 eV too narrow in ionic ones.", "Coordinates of k are in the reciprocal axes of the conventional cell.", "The remaining notes are on the crystal's structure and ground state.", "The gap in r²SCAN is typically 20 to 30% too narrow, by our tests."], "structure": {"cell": {"a": 12.596, "b": 6.335, "c": 6.619, "beta": 120.92}, "sites": [["K", "8f", 0.1702, 0.0249, 0.1382], ["Ta", "4e", 0, 0.4812, 0.25], ["H", "4e", 0, 0.19, 0.25], ["H", "8f", 0.0664, 0.3942, 0.0535], ["H", "8f", 0.1032, 0.2986, 0.7837], ["H", "8f", 0.1563, 0.3768, 0.4385]], "relaxed_in": "r²SCAN", "starting_structure": "a guess, made by putting other elements into another crystal's structure, and relaxing or resizing it with learned potentials"}, "values": {"refractive_index_at_long_wavelengths": 1.94, "electronic_permittivity": 3.75, "refractive_index_at_589_nm": 2.01, "refractive_index_at_589_nm_by_polarisation": {"nearly perpendicular to the bc plane": 1.91, "along b": 1.92, "at 4° from c": 2.19}, "birefringence_at_long_wavelengths": 0.189, "birefringence_at_589_nm": 0.273, "abbe_number": 16, "onset_of_direct_absorption_at_1_per_μm_eV": 3.7, "onset_above_band_gap_eV": 0.05, "onset_of_direct_absorption_at_10_per_μm_eV": 3.75, "direct_absorption_at_589_nm_per_μm": 0, "efficiency_of_an_ideal_solar_cell_0.5_μm_thick_by_direct_absorption_percent": 0.5}, "ground_state": {"method": "r²SCAN", "program": "dft", "energy_above_hull_meV_per_atom": 0, "magnetic_order": "none"}, "notes_on_the_results": {"notes": ["Every transition is moved up by 0.70 eV, which makes the least direct gap 3.70 eV, as in HSE06. The band gap in HSE06 is 3.66 eV, and without phonons nothing is absorbed between the two.", "The transition across r²SCAN's least direct gap, at a point near k = (0.55, 0, −0.5), is allowed: its Kane energy 2|p|²/m is 1.48 eV, as a mean over polarisations.", "Some polarisation reaches 1 per μm at 3.70 eV, and at 3.85 eV all of them do, a spread of 0.15 eV. The first polarisation lies at 4° from c and the last along b, 90° apart.", "Up to 11 eV, the mean ε₂, smoothed by 0.1 eV, has peaks of 4.1 at 4.0 eV, 5.2 at 7.0 eV and 4.8 at 8.9 eV."]}, "run_times": {"this_property": ["HSE06 single point with band energies (20 atoms, 48 k-points, bands at 5 k-points): 15 s on 16 vCPUs (Intel Xeon).", "r²SCAN single point with independent-particle optics (20 atoms, 72 k-points, 36-point k-mesh for the optics, 101 bands, k·p interpolation between the k-points): 48 s on 4 vCPUs (Intel Xeon).", "r²SCAN single point with independent-particle optics (20 atoms, 72 k-points, 1 k-point for the optics, 40 empty bands): 20 s on 4 vCPUs (Intel Xeon).", "Together these used 8.5 vCPU-minutes."]}}